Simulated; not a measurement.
{"film": "amorphous In–Ga–Zn oxide (In:Ga:Zn = 2:1:1)", "defect": "one H in an oxygen vacancy", "method": "Plane-wave PAW DFT in VASP 6.6.1, with the potentials In_d, Ga_d_GW, Zn, O and H, at 450 eV, in a periodic amorphous cell of about 72 metal atoms, made self-consistent at the one k-point (¼, ¼, ¼). Each run begins with a rough one in PBEsol, which in a charged cell gives a BRMIX warning, as it starts from neutral atoms. Every run is a single point at a structure that r²SCAN relaxed in our DFT code, in a cell that a learned potential had quenched. A defect's structure is a minimum from a search about one site. It needn't be the lowest there, nor its charge the stable one. The cell has one defect for about 100 O, and a uniform background cancels any charge. Its O are matched to the perfect film's by the least movement, which also names any vacant site, and a distance from the defect is from the nearest of that site and its H. r²SCAN and LAK are meta-GGAs, and HSE06 is a screened hybrid. A hyperfine coupling, as ESR or ENDOR sees it, is between the cell's one unpaired electron and a nucleus, with the atoms at rest, scalar relativity and no spin–orbit coupling. It has an isotropic (Fermi contact) part and a dipolar one, and its principal values include both. The core's polarisation is included for O, and left out for the metals. The nuclear g-factors are 5.586 for ¹H, −0.758 for ¹⁷O, 1.231 for ¹¹⁵In, 1.344 for ⁶⁹Ga and 0.350 for ⁶⁷Zn, from PySCF's table. An atom's spin is that within its own sphere, so the atoms' spins add up to less than one, and H's small sphere holds only about 37% of a neutral H atom's. The spread is the share of the atoms over which the spin lies, by the participation ratio of their spins' sizes. The pattern's standard deviation is that in field of all the ESR lines together, resolved splittings included, from the couplings of all the cell's In, Ga and H, taken as those isotopes, over all directions, at a g of 2 and in a much greater field. It isn't one line's width, and where one nucleus gives most of it, ESR may see separate lines. In, Ga and Zn count as bonded to O within 2.65, 2.35 and 2.5 Å, and to H within 2.45, 2.2 and 2.25, and H to O within 1.3.", "film's_making": "The film is modelled by 8 cubic, periodic and stoichiometric cells of 171 atoms, with no surface and no hydrogen of their own. A learned potential cooled each from a melt, at 10 K/ps from 1,900 to 700 K, at no pressure. r²SCAN relaxed the cells to zero pressure, though a cube keeps a shear stress of about 1 GPa, and aged them: it put a vacancy (neutral, and +2) or a proton at each O, or a hydride beside each metal atom, relaxed, undid that and relaxed again, and kept any form that was over 0.04 eV lower with no O–O or metal–metal bond. A wider search can still find lower ones. A sputtered or ALD film isn't made so, and its structure may differ.", "known_errors": "Such a form is almost never the stable one, and many sites have none. Of about 2,100, 99% lay over the mean of the two neighbouring charges in HSE06, and a neutral H atom by 1.7 to 3.2 eV. In eight small radicals in r²SCAN, each element's largest principal values were on average within 3% of those of PySCF with all electrons. In another, whose spin lies in a p orbital of O, r²SCAN's isotropic part there was 50% too large, and HSE06's 4%. At a Zn with spin in its d shell, the core's term that is left out can exceed the isotropic coupling. In six defects' cells in r²SCAN, four k-points moved the largest isotropic coupling by at most 3%, though in three the gap closed, so a larger cell, which wasn't tried, might not hold the electron so. LAK's and HSE06's values are at r²SCAN's structure, and would differ at their own. No second code has repeated a film.", "lab_check": "Against the largest principal values at ten nuclei, of interstitial Zn in ZnSe, H in CaF₂, muonium in MgO and the radicals ZnH, GaO and InO, HSE06's median miss was 5%, with eight within 30%, which passes our bars of 15% and three quarters. r²SCAN's was 5%, and LAK's 6%. But the only Ga and In among them, in GaO and InO, were 46 and 68% too small in HSE06, 30 and 44% in r²SCAN, and 10 and 12% in LAK. We found no measured coupling of a vacancy, or in a film.", "series": "Hyperfine couplings: single H atoms in oxygen vacancies in amorphous In–Ga–Zn oxide (In:Ga:Zn = 2:1:1)", "cell": {"name": "cell 3, site 146", "atoms_with_no_defect": "In36 Ga18 Zn18 O99", "side_Å": 13.0, "film's_density_g/cm³": 6.1}, "charge": "0", "hydrogen_is": "H on metal", "metals_about_the_vacant_site_in_the_perfect_film": "InGaZn", "atoms_within_4_Å_of_the_defect_or_described_below,_by_their_numbers_in_this_cell,_xyz_in_Å": "the vacant site: -0.10 -0.16 -0.55; H 170: 0.00 0.00 0.00; Ga 46: -1.04 -0.19 1.43; Zn 64: 1.70 -0.49 0.32; In 4: -0.60 1.95 -0.91; O 102: -1.31 -2.42 -0.78; O 112: -0.26 2.37 1.21; O 128: 1.22 -2.11 1.36; O 141: 0.07 0.10 2.89; O 136: -0.59 1.37 -3.05; O 90: 2.55 -1.47 -1.19; Ga 44: -1.01 -2.25 -2.56; O 159: -1.74 -1.90 1.77; O 135: 3.06 0.82 0.18; O 161: -2.58 1.80 -1.28; O 147: 1.29 2.79 -1.18; O 83: 0.29 -1.45 -3.61; Zn 56: -0.43 -3.35 0.79; Zn 70: 2.01 -3.10 -0.31; Zn 62: -3.36 0.11 -2.31; O 84: 2.51 0.92 -3.03; O 76: -2.46 -1.34 -3.32; In 18: -3.28 -2.22 0.10; In 19: 1.28 1.83 3.16; In 9: 2.39 -1.27 -3.30; O 82: -3.97 -0.41 -0.61; Ga 42: 1.06 1.70 -3.77; In 16: -3.75 0.05 2.93; In 11: 1.14 3.92 0.70; O 119: -2.40 1.65 3.50", "about_this_form": ["This form is a minimum in r²SCAN, but not in HSE06. Relaxing it in HSE06 in our DFT code led to another structure, with a move of 1.7 Å and a formation energy about 2.9 eV lower, whose highest electron lies in the conduction band. All values here, HSE06's included, are at r²SCAN's structure.", "This form is a separate and much higher structure, and not the next lower charge's form with one electron fewer.", "In r²SCAN this form's highest filled level lies over the conduction edge or within 0.3 eV of it, so in a larger cell the band may take its electrons."], "electrons": "one more than O²⁻, OH⁻, H⁻ and H₂ need", "spin's_spread": {"r²SCAN": 0.032, "LAK": 0.03, "HSE06": 0.028}, "atom_with_the_most_spin_in_its_sphere": {"r²SCAN": "Ga 46", "LAK": "Ga 46", "HSE06": "Ga 46"}, "nuclei,_which_are_any_H_and_the_atoms_with_the_most_spin_or_contact_density": [{"nucleus": "¹H of atom 170", "neighbours_(and_how_many_O_each_metal_has)": "Ga at 1.78 Å (2 O), Zn at 1.80 Å (3 O), In at 2.23 Å (5 O); nearest O at 2.67 and 2.79 Å", "spin_in_s,_p_and_d": {"r²SCAN": "0.023 0.001 0.000", "LAK": "0.019 0.001 0.000", "HSE06": "0.021 0.001 0.000"}, "isotropic_coupling_MHz": {"r²SCAN": 90.2, "LAK": 77.4, "HSE06": 83.3}, "principal_values_MHz": {"r²SCAN": [85.6, 85.9, 99.1], "LAK": [72.6, 72.7, 87.0], "HSE06": [78.6, 78.8, 92.6]}}, {"nucleus": "⁶⁹Ga of atom 46", "neighbours": "O at 1.86 and 1.88 Å; H at 1.78 Å; nearest metal Zn at 2.97 Å", "from_the_defect_Å": 1.78, "in_the_perfect_film": "O at 1.84, 1.87, 1.92, 1.99 and 2.21 Å; nearest metal Zn at 2.94 Å", "moved_from_there_Å": 1.1, "spin_in_s,_p_and_d": {"r²SCAN": "0.141 0.109 0.004", "LAK": "0.149 0.112 0.002", "HSE06": "0.147 0.110 0.006"}, "isotropic_coupling_MHz": {"r²SCAN": 2781, "LAK": 2993, "HSE06": 2880}, "principal_values_MHz": {"r²SCAN": [2711, 2714, 2920], "LAK": [2917, 2919, 3143], "HSE06": [2807, 2810, 3023]}}, {"nucleus": "¹⁷O of atom 159", "neighbours_(and_how_many_O_each_metal_has)": "Ga at 1.88 Å (2 O), Zn at 2.04 Å (4 O), Zn at 2.19 Å (5 O), In at 2.29 Å (6 O)", "from_the_defect_Å": 3.13, "in_the_perfect_film": "Ga at 1.87 Å (5 O), In at 2.21 Å (6 O), In at 2.24 Å (6 O), Zn at 2.26 Å (4 O)", "moved_from_there_Å": 0.71, "spin_in_s,_p_and_d": {"r²SCAN": "0.008 0.093 0.000", "LAK": "0.009 0.098 0.000", "HSE06": "0.009 0.092 0.000"}, "isotropic_coupling_MHz": {"r²SCAN": -76, "LAK": -79, "HSE06": -76}, "principal_values_MHz": {"r²SCAN": [-57, -58, -112], "LAK": [-61, -62, -115], "HSE06": [-57, -58, -113]}}, {"nucleus": "¹⁷O of atom 119", "neighbours_(and_how_many_O_each_metal_has)": "In at 2.17 Å (5 O), In at 2.22 Å (6 O), In at 2.27 Å (6 O), In at 2.28 Å (6 O)", "from_the_defect_Å": 4.55, "in_the_perfect_film": "In at 2.17 Å (6 O), In at 2.17 Å (6 O), In at 2.19 Å (6 O), In at 2.32 Å (6 O)", "moved_from_there_Å": 0.23, "spin_in_s,_p_and_d": {"r²SCAN": "0.003 0.031 0.000", "LAK": "0.003 0.033 0.000", "HSE06": "0.004 0.029 0.000"}, "isotropic_coupling_MHz": {"r²SCAN": -29.6, "LAK": -30.1, "HSE06": -29.6}, "principal_values_MHz": {"r²SCAN": [-23.3, -23.5, -42.0], "LAK": [-23.8, -24.0, -42.5], "HSE06": [-23.5, -23.7, -41.7]}}, {"nucleus": "⁶⁷Zn of atom 64", "neighbours": "O at 1.90, 1.98 and 1.99 Å; H at 1.80 Å; nearest metal Zn at 2.70 Å", "from_the_defect_Å": 1.8, "in_the_perfect_film": "O at 1.86, 1.91, 1.98 and 2.11 Å; nearest metal Zn at 2.72 Å", "moved_from_there_Å": 1.29, "spin_in_s,_p_and_d": {"r²SCAN": "0.007 0.014 0.005", "LAK": "0.007 0.013 0.005", "HSE06": "0.007 0.013 0.004"}, "isotropic_coupling_MHz": {"r²SCAN": 28.7, "LAK": 28.4, "HSE06": 29.5}, "principal_values_MHz": {"r²SCAN": [25.2, 26.5, 34.5], "LAK": [25.0, 26.1, 34.1], "HSE06": [26.4, 27.3, 35.0]}}, {"nucleus": "¹¹⁵In of atom 16", "neighbours": "O at 2.11, 2.12, 2.17, 2.20 and 2.21 Å; nearest metal Ga at 3.10 Å", "from_the_defect_Å": 4.76, "in_the_perfect_film": "O at 2.14, 2.17, 2.18, 2.21, 2.27 and 2.28 Å; nearest metal Zn at 3.22 Å", "moved_from_there_Å": 0.23, "spin_in_s,_p_and_d": {"r²SCAN": "0.004 0.006 0.005", "LAK": "0.003 0.005 0.006", "HSE06": "0.005 0.007 0.005"}, "isotropic_coupling_MHz": {"r²SCAN": 137, "LAK": 84, "HSE06": 148}, "principal_values_MHz": {"r²SCAN": [125, 126, 158], "LAK": [72, 72, 107], "HSE06": [135, 135, 172]}}, {"nucleus": "¹¹⁵In of atom 11", "neighbours": "O at 2.06, 2.07, 2.09, 2.15 and 2.19 Å; nearest metal In at 3.08 Å", "from_the_defect_Å": 4.14, "in_the_perfect_film": "O at 2.05, 2.05, 2.11, 2.18 and 2.18 Å; nearest metal In at 3.05 Å", "moved_from_there_Å": 0.23, "spin_in_s,_p_and_d": {"r²SCAN": "0.003 0.002 0.001", "LAK": "0.003 0.002 0.001", "HSE06": "0.002 0.002 0.001"}, "isotropic_coupling_MHz": {"r²SCAN": 83.8, "LAK": 75.2, "HSE06": 67.8}, "principal_values_MHz": {"r²SCAN": [81.1, 81.5, 88.8], "LAK": [72.2, 72.5, 80.8], "HSE06": [65.2, 65.5, 72.7]}}], "ESR_pattern's_standard_deviation_mT": {"whole": {"r²SCAN": 112.8, "LAK": 120.4, "HSE06": 116.6}, "without_the_nucleus_that_adds_most": {"r²SCAN": 19.0, "LAK": 14.0, "HSE06": 18.4}}, "run_times": ["r²SCAN single point with spin, and hyperfine couplings, in VASP (171 atoms): 1,804 s on 16 vCPUs (AMD EPYC).", "LAK single point with spin, and hyperfine couplings, in VASP (171 atoms): 2,633 s on 16 vCPUs (Intel Xeon).", "HSE06 single point with spin, and hyperfine couplings, in VASP (171 atoms): 6,170 s on 32 vCPUs (Intel Xeon)."]}